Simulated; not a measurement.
{"formula": "Hf8MnPd3", "space_group": "P4/mmm", "property": "relaxed structure and formation energy", "method": {"name": "r²SCAN", "program": "dft", "known_error": "On magnetic metals in our tests, it missed measured formation enthalpies by 0.08 eV per atom and volumes by 2% on average. Its competing phases and elements may have used any of our builds. Put on one zero, their energies agreed within 0.13 meV per atom in nine of ten, but about one magnetic run in fifty ended in another state."}, "notes": ["A learned potential took the relaxation's first steps, and DFT finished it. No distortion of lower symmetry was looked for, except any that an order of spins or orbitals brings, so the crystal may be unstable against one.", "The values with spin–orbit coupling rest on a further run, with no atom moved and the spins started along c. All the others leave it out.", "The hull is built from a list of measured and predicted phases of these elements, in the same method. Most of those were relaxed by a learned potential and then loosely by DFT, which in a few left the potential's cell as it was.", "In our tests the cohesive energies of 22 transition metals missed by 0.4 eV per atom on average, and a compound carries its elements' errors in proportion.", "The states at the Fermi level are averaged over about 0.1 eV.", "A label such as Hf1 counts that element's sites, in the structure's order.", "The formation energy is relative to hcp Hf, antiferromagnetic δ-Mn (lower in r²SCAN than its usual form) and fcc Pd (ferromagnetic in r²SCAN, unlike the real metal; the moments lower that metal by about 10 meV per Pd atom).", "Our list of phases has no other structure of this formula, so none was compared.", "r²SCAN can give a metal moments that are too large, or that the real one lacks, and can choose the wrong order."], "caution": "Some of these results are doubtful; see the notes after them.", "structure": {"cell": {"a": 3.244, "c": 22.167}, "sites": [["Hf", "2g", 0, 0, 0.1751], ["Hf", "2g", 0, 0, 0.331], ["Hf", "2h", 0.5, 0.5, 0.0835], ["Hf", "2h", 0.5, 0.5, 0.4218], ["Mn", "1a", 0, 0, 0], ["Pd", "1b", 0, 0, 0.5], ["Pd", "2h", 0.5, 0.5, 0.2526]], "relaxed_in": "r²SCAN", "before_relaxation": {"source": "a calculated one, made by putting other elements into a structure from the Materials Project or the Crystallography Open Database and relaxing it with the learned potential PET-OMat", "space_group": "P4/mmm", "cell": {"a": 3.234, "c": 21.9}, "sites": [["Hf", "2g", 0, 0, 0.1646], ["Hf", "2g", 0, 0, 0.3256], ["Hf", "2h", 0.5, 0.5, 0.0699], ["Hf", "2h", 0.5, 0.5, 0.4192], ["Mn", "1a", 0, 0, 0], ["Pd", "1b", 0, 0, 0.5], ["Pd", "2h", 0.5, 0.5, 0.2451]]}}, "values": {"formation_energy_eV_per_atom": -0.379, "energy_above_hull_meV_per_atom": 30, "cohesive_energy_eV_per_atom": 5.91, "band_gap_eV": 0.0, "states_at_fermi_level_per_eV_per_atom": 0.69, "unenhanced_sommerfeld_coefficient_mJ_per_K2_per_mol_of_atoms": 1.63, "density_g_per_cm3": 12.83, "volume_Å3_per_atom": 19.44, "magnetic_order": "antiferromagnetic", "kind_of_order_is_decided_in_this_method": false, "net_moment_μB_per_formula_unit": 0.0, "formation_energy_with_spin_orbit_eV_per_atom": -0.382, "band_gap_with_spin_orbit_eV": 0.0, "states_at_fermi_level_with_spin_orbit_per_eV_per_atom": 0.69, "dimensions_of_bonding": 3, "is_polar": false, "nearest_neighbours_Å": {"Hf–Pd": 2.87, "Hf–Mn": 2.95}, "neighbours": {"Hf1, Hf2 and Hf4": "4 Pd at 2.87 to 2.88 Å and 9 Hf at 3.05 to 3.47 Å", "Hf3": "4 Mn at 2.95 Å and 9 Hf (4 at 3.06, 4 at 3.24 and 1 at 3.70 Å)", "Mn": "8 Hf at 2.95 Å and 4 Mn at 3.24 Å [cuboctahedron]", "Pd1 and Pd2": "8 Hf at 2.87 to 2.88 Å and 4 Pd at 3.24 Å [distorted cuboctahedron]"}, "lowest_mixture_of_other_formulas": [{"formula": "Hf2Pd", "space_group": "I4/mmm", "share_of_atoms": 0.75, "formation_energy_eV_per_atom": -0.514, "structure_is_from": "the Materials Project"}, {"formula": "HfMn2", "space_group": "P6_3/mmc", "share_of_atoms": 0.125, "formation_energy_eV_per_atom": -0.192, "structure_is_from": "the Materials Project"}, {"formula": "Hf", "share_of_atoms": 0.125}], "energy_above_that_mixture_meV_per_atom": 30}, "notes_on_the_results": {"notes": ["The magnetic order is undecided, since the lowest states are too close to rank with confidence."]}, "run_times": {"relaxation_and_ground_state": ["r²SCAN single point, 6 runs (12 atoms, spin-polarised): from 27 s (50 k-points) to 61 s (256 k-points, light settings) on 4 vCPUs (Intel Xeon), summing to 4.8 min.", "r²SCAN single point, 9 runs (spin-polarised): from 17 s (24 atoms, 81 k-points, light settings) to 2.8 min (48 atoms, 32 k-points, light settings) on 16 vCPUs, summing to 9.1 min.", "r²SCAN relaxation (12 atoms, 162 k-points, spin-polarised, 10 steps): 63 s on 16 vCPUs (Intel Xeon).", "r²SCAN single point with band energies (24 atoms, 242 k-points, bands at 86 k-points, spin-polarised): 99 s on 16 vCPUs (AMD EPYC).", "r²SCAN single point with density of states (24 atoms, 81 k-points, 648-point k-mesh for the density of states, spin-polarised): 93 s on 16 vCPUs (Intel Xeon).", "r²SCAN+SOC single point with density of states (24 atoms, 81 k-points, 648-point k-mesh for the density of states): 9.6 min on 16 vCPUs (Intel Xeon).", "Together these used 6.4 vCPU-hours."]}}